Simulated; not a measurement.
{"formula": "Sn3AsSe6", "space_group": "P2_1/m", "property": "electric field gradients and quadrupole couplings", "method": {"name": "r²SCAN+rVV10", "program": "dft", "known_error": "In our tests on 74 crystals, 83 quadrupole couplings of various elements lay typically 10% from the measured ones, and within 25% four times in five, though small ones can be far off."}, "notes": ["The gradients are for atoms at rest. Vzz is the tensor's principal value of largest size. A coupling is the size of eQVzz/h, for the isotope's tabulated quadrupole moment Q (Stone, IAEA, INDC(NDS)-0833, 2021). A site's number counts its element's sites in the structure's order.", "Spin–orbit coupling is left out, which can move the gradients at and beside Sn. In our tests it moved some heavy elements' by next to nothing, and Bi's in Bi₂Se₃ by over half."], "caution": "Some of these results are doubtful; see the notes after them.", "structure": {"cell": {"a": 9.443, "b": 3.892, "c": 14.243, "beta": 97.83}, "sites": [["Sn", "2e", 0.0499, 0.25, 0.1529], ["Sn", "2e", 0.4435, 0.25, 0.7263], ["Sn", "2e", 0.8504, 0.25, 0.4268], ["As", "2e", 0.6588, 0.25, 0.9529], ["Se", "2e", 0.1414, 0.25, 0.439], ["Se", "2e", 0.1507, 0.25, 0.7091], ["Se", "2e", 0.1654, 0.25, 0.9826], ["Se", "2e", 0.5395, 0.25, 0.1162], ["Se", "2e", 0.5586, 0.25, 0.4068], ["Se", "2e", 0.7514, 0.25, 0.7833]], "relaxed_in": "r²SCAN+rVV10", "starting_structure": "a calculated one from the Alexandria database"}, "values": {"sites": {"Sn1": {"Vzz_1e21_V_per_m2": -7.47, "asymmetry": 0.49}, "Sn2": {"Vzz_1e21_V_per_m2": 2.83, "asymmetry": 0.35}, "Sn3": {"Vzz_1e21_V_per_m2": 0.5, "asymmetry": 0.2}, "As": {"Vzz_1e21_V_per_m2": -1.91, "asymmetry": 0.38, "Vzz_axis": "at 50° to its shortest bond (to Se)", "isotope": "75As", "quadrupole_coupling_size_MHz": 14.4, "highest_NQR_line_MHz": 7.35}, "Se1": {"Vzz_1e21_V_per_m2": -6.81, "asymmetry": 0.64}, "Se2": {"Vzz_1e21_V_per_m2": -5.12, "asymmetry": 0.97}, "Se3": {"Vzz_1e21_V_per_m2": -13.3, "asymmetry": 0.24}, "Se4": {"Vzz_1e21_V_per_m2": -8.84, "asymmetry": 0.48}, "Se5": {"Vzz_1e21_V_per_m2": 5.47, "asymmetry": 0.4}, "Se6": {"Vzz_1e21_V_per_m2": 11.4, "asymmetry": 0.95}}}, "ground_state": {"method": "r²SCAN+rVV10", "program": "dft", "energy_above_hull_meV_per_atom": 72, "magnetic_order": "none"}, "notes_on_the_results": {"notes": ["By Löwdin's projections, As's p orbital along the axis of Vzz holds 0.92 electrons, and the two across it 0.89 each on average. These counts move charge from anions to cations, so they compare only between sites with like neighbours, and to about 0.03 electron. In our tests an imbalance of under 0.2 electron followed the gradient poorly.", "At Sn1, Sn2, Sn3, Se1, Se2, Se3, Se4, Se5 and Se6, a coarser mesh of k-points may change the gradient by up to a quarter, or by 0.04 × 10²¹ V/m² where it is small.", "Where the asymmetry is near 1, Vzz's sign and axis say little."]}, "run_times": {"this_property": ["r²SCAN+rVV10 single point with electric field gradients, 2 runs (20 atoms): 38 s (192 k-points) and 67 s (378 k-points) on 16 vCPUs (AMD EPYC).", "r²SCAN+rVV10 single point (20 atoms, 192 k-points): 50 s on 16 vCPUs (AMD EPYC).", "Together these used 41 vCPU-minutes."]}}